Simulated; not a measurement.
{"fragment": "cyclo[C(CC)CHCHCCHCH]", "formula": "C8H4", "face": "Ru(10-11)", "about": "Part of a network of reactions for the thermal atomic layer deposition of Ru on itself. The slab was cut from the crystal at rev-vdW-DF2's lattice (a = 2.711, c = 4.276 Å), and is 6.5 Å thick, with its lowest 50% of atoms held. In rev-vdW-DF2 its surface energy is 10% above that of the lowest face that was tried, (0001). In rev-vdW-DF2's tests of this slab with Cl, CO and an adatom, a finer k-mesh than the energies' moved an energy of adsorption by up to 0.02 eV (1.0%), a wider cell (where the site was the same) by 0.008 eV (0.4%), and more held layers by 0.09 eV (4.8%), where the percentages are of those energies' mean size.", "method": "Plane-wave PAW DFT. rev-vdW-DF2 made the structures and vibrations, from starts that learned potentials proposed, and r²SCAN+rVV10, optB88-vdW and RPBE are single points on those structures. optB88-vdW is close kin to rev-vdW-DF2, so their agreement shows little, and RPBE has no dispersion, so it binds large fragments too weakly. A star marks what is adsorbed. Each fragment is alone in its cell on a clean face, where a film that grows is crowded and rough. Energies are electronic, with no zero-point energy unless they say so. The slab is Ru56, with its lowest 28 atoms held, in a cell of 0.93 nm² by 22.5 Å, with a dipole correction. Its k-mesh is 2×2 shifted for structures and 3×3 for energies, which are extrapolated from a Gaussian smearing of 0.2 eV. Each energy had a search for lower electronic states. rev-vdW-DF2's also tested for a magnet, and the other methods have spin only where it found one. Free molecules and solids were relaxed in rev-vdW-DF2 too, in cells and meshes of their own, and each method has one cutoff for them and the slab. Atoms count as bonded within 1.22 times the sum of their covalent radii plus 0.1 Å, and hollows of different stacking aren't told apart. Wavenumbers are with the slab held still, so by the reduced mass the stretch of a bond to one of its atoms is too low, by up to about half where that atom is much the lighter.", "search": "The learned potential PET-MAD relaxed 112 starts, which were made by docking it at random sites. It then tried 96 changes to the lowest. Another learned potential relaxed 144 more starts. DFT relaxed 4 of the proposed structures.", "known_errors": ["Against 9 binding energies of H, O and small molecules on Ru, Rh and Ir, derived from measurements, the mean absolute error was 0.33 eV (29% of the mean size) in rev-vdW-DF2, 0.49 (43%) in r²SCAN+rVV10, 0.33 (29%) in optB88-vdW and 0.29 (25%) in RPBE. In rev-vdW-DF2, all of them were too strong. RPBE's error is mostly that of NH₃ and two alkanes, which it binds too weakly or not at all. In rev-vdW-DF2, 7 differences between them of over 0.2 eV (0.61 on average) were 25% off, and 100% had the right sign. So rev-vdW-DF2 missed our pass mark (0.2 eV and 25%, with differences under 50% off and 85% right in sign). Trends between faces are barely tested. No measured case had a halogen, a precursor or a large ligand, or was on Mo or a compound.", "A random 75 early fragments were searched again, about three times as hard and from another seed. In rev-vdW-DF2 that found a state over 0.1 eV lower (3% of a mean formation energy) in 6 of them, by at most 0.8 eV. The larger ones among them had had about 50 to 65 starts on PET-MAD, where later ones have 112."], "first_starts_that_became_something_else_on_PET-MAD": {"cyclo[C(CC)CHCCCHCH]* + H*": 7, "cyclo[C(CC)CCHCCHCH]* + H*": 2, "[C][C]1[C]2[CH][CH][C][CH][CH]12*": 1, "[C][C][C]1[CH]2[C][C][CH][CH]12* + H*": 1, "others": 3}, "formation_energy_eV": {"reaction": "8 CH4(g) → cyclo[C(CC)CHCHCCHCH]* + 14 H2(g)", "rev-vdW-DF2": 7.25, "r²SCAN+rVV10": 8.16, "optB88-vdW": 7.56, "RPBE": 10.25, "range": "3.00 eV, 36% of their mean size (0.91 eV without RPBE)", "signs": "agree"}, "in_rev-vdW-DF2": {"bonded": "C to 4 Ru; C to 2 Ru (×2); C to 1 Ru (×5)", "bonds_to_the_slab_Å": {"C1–Ru(s)": [2.08, 2.09, 2.28, 2.32], "C2–Ru(s)": [2.07, 2.15], "C3–Ru(s)": [2.26], "C4–Ru(s)": [2.42], "C6–Ru(s)": [2.15], "C8–Ru(s)": [2.04, 2.4], "C9–Ru(s)": [2.16], "C11–Ru(s)": [2.26]}, "own_bonds_Å": {"C1–C2": 1.39, "C2–C3": 1.44, "C3–C4": 1.48, "C4–C6": 1.43, "C6–C8": 1.47, "C8–C9": 1.45, "C3–C11": 1.48, "C9–C11": 1.43}, "bader_charge_e": -1.28, "bader_charges_e": {"C1": -0.46, "C2": -0.3, "C3": -0.04, "C4": -0.1, "C6": -0.11, "C8": -0.26, "C9": -0.11, "C11": -0.14}, "work_function_eV": {"clean": 5.2, "with_it": 4.53}, "d_band_centre_of_the_bonded_atoms_when_clean_eV": -1.38, "largest_move_of_a_slab_atom_Å": 0.14, "wavenumbers_cm-1": "120 183 219 288 315 347 376 390 457 494 503 533 544 585 608 704 724 787 808 828 927 934 986 1057 1071 1161 1202 1285 1303 1308 1351 1393 2875 3006 3053 3076", "poses_and_their_eV_above_it_on_the_structures_mesh": [["C to 4 Ru; C to 2 Ru (×2); C to 1 Ru (×5)", 0.0], ["C to 4 Ru; C to 2 Ru (×3); C to 1 Ru (×4)", 0.01], ["C to 3 Ru (×2); C to 1 Ru (×5); C to 2 Ru", 0.33], ["C to 4 Ru; C to 2 Ru (×2); C to 1 Ru (×5)", 0.53]], "structure_Å": "C1 0.00 0.00 0.96; C2 -0.02 1.28 1.50; C3 0.91 2.34 1.81; C4 2.34 2.18 2.12; H5 2.66 1.23 2.56; C6 3.20 3.32 2.14; H7 4.17 3.29 2.64; C8 2.67 4.60 1.66; C9 1.25 4.84 1.87; H10 0.88 5.83 2.16; C11 0.36 3.72 1.83; H12 -0.69 3.82 2.16; Ru(s) 1.16 1.52 -0.28; Ru(s) 1.21 -1.20 -0.23; Ru(s) -1.52 1.53 0.11; Ru(s) -1.42 -1.25 0.08; Ru(s) 3.49 2.79 0.08; Ru(s) 1.19 4.26 -0.20; Ru(s) 3.50 5.62 0.10"}, "run_times": ["a search for a fragment's poses with the learned potential PET-MAD (68 atoms): 650 s on 16 vCPUs (Intel Xeon).", "relaxations with a learned potential, and not DFT (68 atoms): 17 s on one shared H100.", "rev-vdW-DF2 relaxation of a slab, 5 runs (56 to 68 atoms): 27 to 99 s each on 16 vCPUs (AMD EPYC, Intel Xeon).", "rev-vdW-DF2 single point on a slab, with a search for lower electronic states, 4 runs (56 to 68 atoms): 19 to 370 s each on 16 vCPUs (AMD EPYC, Intel Xeon).", "r²SCAN+rVV10 single point on a slab, with a search for lower electronic states, 2 runs (56 to 68 atoms): 134 to 287 s each on 16 vCPUs (AMD EPYC, Intel Xeon).", "optB88-vdW single point on a slab, with a search for lower electronic states, 2 runs (56 to 68 atoms): 45 to 46 s each on 16 vCPUs (AMD EPYC).", "RPBE single point on a slab, with a search for lower electronic states, 2 runs (56 to 68 atoms): 65 to 75 s each on 16 vCPUs (Intel Xeon).", "rev-vdW-DF2 force constants of an adsorbate by finite differences in the DFT code, 2 runs (68 atoms): 468 to 584 s each on 16 vCPUs (AMD EPYC)."]}